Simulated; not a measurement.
{"formula": "BaTiO3", "space_group": "P6_3/mmc", "property": "point defect", "of": {"defect": "Gd on Ba's site", "site": ["Ba", "4f", "1/3", "2/3", 0.097]}, "method": {"name": "HSE06 supercell at one k-point, with the atoms held where r²SCAN left them after a search in PBEsol, and corrected for its size, with the 4f electrons of Gd held in the core, as many as Gd³⁺ has", "program": "VASP 6.6.1, with our DFT code for the band gap and the permittivities, and pydefect 0.10.1 for the correction", "known_error": "This sort of defect wasn't checked systematically, but donors' levels deeper than 0.1 eV were 0.3 eV from measured ones on average, and anion vacancies' 0.5 eV; any level at which the 4f shell of Gd gains or loses an electron is missing, and so is any charge that needs one."}, "notes": ["Only the nearest neighbours are listed, so longer bonds may be left out.", "In such a compound of Ti, HSE06's gap may be too wide as well as too narrow, and the levels' depths err with it.", "The remaining notes are on the crystal's structure and ground state.", "The crystal lies 8 meV per atom above another structure of this formula, a measured one (COD 9016624) in space group R3m.", "A real form can lie above another if it is made at high pressure or temperature. DFT can also misrank two forms, as r²SCAN puts rutile above anatase, and hcp Co above bcc.", "The gap in r²SCAN is typically 20 to 30% too narrow, by our tests."], "caution": "Some of these results are doubtful; see the notes after them.", "values": {"host_band_gap_eV": 3.32, "stable_charges": [1, 0], "further_charges_may_be_stable": true, "transition_levels": [{"charges": "+1/0", "above_valence_band_eV": null, "below_conduction_band_eV": null}]}, "structure": {"cell": {"a": 5.727, "c": 13.954}, "sites": [["Ba", "2b", 0, 0, 0.25], ["Ba", "4f", "1/3", "2/3", 0.097], ["Ti", "2a", 0, 0, 0], ["Ti", "4f", "1/3", "2/3", 0.6537], ["O", "6h", 0.5179, 0.0358, 0.25], ["O", "12k", 0.1652, 0.3304, 0.5806]], "relaxed_in": "r²SCAN", "starting_structure": "a measured one from the Crystallography Open Database"}, "ground_state": {"method": "r²SCAN", "program": "our DFT code", "energy_above_hull_meV_per_atom": 8, "magnetic_order": "none"}, "notes_on_the_results": {"notes": ["The perfect crystal gains by a distortion that a defect or a carrier set off in another calculation, so it is probably unstable at 0 K, and these numbers are for the undistorted form.", "Charges from +1 to −1 were calculated, in a supercell of 90 atoms whose images lie 9.9 Å apart. There, at one mean-value k-point, away from Γ, VASP relaxed eleven defect structures with PBEsol, and then, with r²SCAN, the best at each charge that the defect held. A relaxation stops, often at its first step in the second functional, once it is predicted to gain under 4 meV more in the first or 8 meV in the second, and that gain is counted. One that runs out of steps may have up to 50 meV left. The size correction (after Kumagai and Oba) uses a static permittivity taken as 121 to over 200 by axis. In our DFT code's perturbation theory with r²SCAN a polar vibration is imaginary, at 123i cm⁻¹, so the crystal has no static permittivity of its own, and that vibration is taken as real and very soft. Of two sites it is on the one that is lowest at a charge of +1, by 0.05 eV in PBEsol. Its other charges were started only there, and on another site its levels may differ.", "VASP then ran HSE06 on two of the defect's structures and on the perfect cell, with the atoms held. Those are the states that were stable in r²SCAN or might become so, and the hybrid hasn't tested any other charge. The valence-band top is the perfect cell's highest level, moved by r²SCAN's step from its k-point to the true top, and the gap of 3.3 eV is HSE06's by our DFT code.", "As the Fermi level rises through the gap, the defect's charge goes from +1 to 0. (+1/0) isn't settled: at a charge of 0, not every starting structure settled in the search for a distortion that traps its electron. It isn't known whether the defect can turn negative.", "Counting from the valence-band top, the study from r²SCAN's energies, in the same gap, has (+1/0) not settled.", "At a charge of +1, it has 9 O at 2.23 to 2.98 Å and 3 Ti at 3.26 to 3.34 Å, where Ba had 12 O at 2.81 to 2.99 Å and 3 Ti at 3.40 Å (of which 3 O are now 3.43 to 3.50 Å away), and lies 0.5 Å off the site.", "The 4f electrons of Gd are held in the core, so any band edge, level or trapping that they would bring is left out. At a charge of −1 the extra electrons spread widely from each of the search's usual starting structures that settled in PBEsol, whose conduction band lies too low. So four distorted starting structures were relaxed again at a k-point where that band lies 0.19 eV higher. None gave a settled structure with those electrons localised in the gap. A DX centre isn't ruled out.", "These further numbers aren't settled. By HSE06's own states, at +1 and 0, (+1/0) lies 0.02 eV inside the conduction band."]}, "run_times": {"this_property": ["Our DFT code, r²SCAN single point (30 atoms, 32 k-points): 21 s on 4 vCPUs (Intel Xeon Platinum 8488C).", "Our DFT code, HSE06 single point (30 atoms, 32 k-points): 66 s on 16 vCPUs (AMD EPYC).", "Our DFT code, r²SCAN single point with band energies (30 atoms, 75 k-points, bands at 4 k-points): 23 s on 4 vCPUs (Intel Xeon 6975P-C).", "Our DFT code, r²SCAN DFPT Γ-point phonons, permittivity and Born charges with their ground state (30 atoms, 50 k-points, further k-points of its own for the field's response): 1.8 min on 16 vCPUs (AMD EPYC).", "pydefect, finite-size charge corrections, 17 runs: 2 to 5 s each on 4 vCPUs, summing to 44 s.", "Its runs, timed or not, include those on the perfect crystal, and the semilocal search for the defect's structures."]}}